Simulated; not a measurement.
{"formula": "CsSc(SeO3)2", "space_group": "Pnma", "property": "relaxed structure and ground state", "method": {"name": "vdW-DF2", "program": "VASP 6.6.1", "in_general": "The crystal is relaxed with density functional theory in VASP, a plane-wave PAW code, using vdW-DF2, a nonlocal van der Waals functional, with spin. DFT starts from a learned potential's guess (PET-MAD or PET-OMat) where that lies near the starting structure, and from the starting structure too where the guess goes far. A few collinear magnetic orders are tried wherever a moment survives, and the relaxation keeps the starting symmetry unless such an order lowers it. All this is at 0 K, for perfectly ordered crystals, without zero-point energy, spin–orbit coupling or a Hubbard U. VASP gives the energies, forces and stresses, and our own optimiser moves the atoms and the cell, with the stress corrected for the finite cutoff."}, "values": {"volume_Å3_per_atom": 18.39, "density_g_per_cm3": 3.9, "formation_energy_eV_per_atom": -1.903, "band_gap_eV": 3.97, "least_direct_gap_eV": 3.98, "magnetic_order": "none"}, "structure": {"cell": {"a": 17.961, "b": 5.768, "c": 7.101}, "sites": [["Cs", "4c", 0.1057, 0.25, 0.1302], ["Sc", "4c", 0.3705, 0.25, 0.1538], ["Se", "4c", 0.0308, 0.25, 0.612], ["Se", "4c", 0.2515, 0.25, 0.5971], ["O", "4c", 0.3189, 0.25, 0.419], ["O", "4c", 0.4329, 0.25, 0.8867], ["O", "8d", 0.0516, 0.0111, 0.7573], ["O", "8d", 0.1963, 0.0137, 0.5289]], "relaxed_in": "vdW-DF2", "starting_structure": "a measured one from the Crystallography Open Database", "before_relaxation": {"space_group": "Pnma", "cell": {"a": 17.48, "b": 5.604, "c": 6.992}, "sites": [["Cs", "4c", 0.1062, 0.25, 0.1306], ["Sc", "4c", 0.3698, 0.25, 0.1471], ["Se", "4c", 0.0311, 0.25, 0.6101], ["Se", "4c", 0.2518, 0.25, 0.5848], ["O", "4c", 0.3151, 0.25, 0.407], ["O", "4c", 0.4344, 0.25, 0.8851], ["O", "8d", 0.0524, 0.0128, 0.7529], ["O", "8d", 0.1965, 0.0184, 0.5241]]}}, "measured": ["Measured at 298 K: a = 17.480 Å, b = 5.604 Å and c = 6.992 Å (Song and Ok, Inorganic Chemistry, 2015; COD 4342921). The relaxed volume is 7.4% larger. In the measured cell, the relaxed fractional coordinates put every atom within 0.11 Å of its measured place."], "notes_on_the_results": {"notes": ["Relaxed CsSc(SeO₃)₂: space group Pnma, 40 atoms in the primitive cell, 18.39 Å³ per atom, 3.90 g/cm³", "Neighbours: Cs has 12 O at 3.14 to 3.93 Å and 4 Se (1 at 3.68, 2 at 3.87 and 1 at 3.92 Å) [3 more Se at 4.21 to 4.23 Å]. Sc has 6 O at 2.10 to 2.20 Å [ScO₆ octahedron, angles 86 to 97°]. Se1 has 3 O at 1.76 Å and 1 Cs at 3.68 Å. Se2 has 3 O at 1.75 Å and 2 Cs at 3.87 Å. O1 and O2 have 1 Se at 1.75 to 1.76 Å, 1 Sc at 2.10 to 2.20 Å (Se–O–Sc 120 to 162°) and 2 Cs at 3.48 to 3.52 Å. O3 has 1 Se at 1.76 Å, 1 Sc at 2.18 Å (Se–O–Sc 119°) and 2 Cs at 3.14 and 3.30 Å. O4 has 1 Se at 1.75 Å, 1 Sc at 2.13 Å (Se–O–Sc 139°) and 2 Cs at 3.54 and 3.93 Å.", "Formation energy: −1.903 eV per atom, from bcc Cs (space group Im-3m), hcp Sc (space group P6_3/mmc), trigonal Se (space group P3_121) and O₂ molecules.", "Magnetism: no moments survive from a start with parallel spins.", "Band gap (vdW-DF2): 3.97 eV, indirect, from Γ to the zone-boundary point k = (0, 0, 0.5). The least direct gap is 3.98 eV, at Γ. Here k is in the reciprocal axes of the conventional cell."]}, "run_times": {"this_calculation": ["The learned potential PET-MAD, first guess at the structure, which DFT may not use (40 atoms): 14 s on 4 vCPUs (AMD EPYC).", "VASP, vdW-DF2 single point, 2 runs (40 atoms): 3.8 min (8 k-points, spin-polarised, light settings) and 5.9 min (32 k-points) on 32 vCPUs (AMD EPYC).", "The learned potential PET-OMat, finite-difference Hessian to precondition DFT's relaxation (40 atoms): 14 s on 4 vCPUs (AMD EPYC).", "VASP, vdW-DF2 relaxation (40 atoms, 8 k-points, 4 steps): 13 min on 32 vCPUs (AMD EPYC).", "VASP, vdW-DF2 single point with band energies (40 atoms, 12 k-points, bands at 61 k-points): 15 min on 32 vCPUs (AMD EPYC).", "Together these used 20 vCPU-hours."]}}